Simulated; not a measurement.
{"formula": "Mn3Ti3Sb2O16", "space_group": "P1", "property": "relaxed structure and formation energy", "method": {"name": "r²SCAN+U (U = 1.7 eV on Mn and 1.4 eV on Ti)", "program": "dft", "known_error": "On oxides and halides with a U in our tests, it missed measured formation enthalpies by 0.03 eV per atom and volumes by 1% on average. Its competing phases and elements may have used any of our builds. Put on one zero, their energies agreed within 0.13 meV per atom in nine of ten, but about one magnetic run in fifty ended in another state."}, "notes": ["A learned potential took the relaxation's first steps, and DFT finished it. No distortion of lower symmetry was looked for, except any that an order of spins or orbitals brings, so the crystal may be unstable against one.", "The values with spin–orbit coupling rest on a further run, with no atom moved and the spins started along c. All the others leave it out.", "The hull is built from a list of measured and predicted phases of these elements, in the same method. Most of those were relaxed by a learned potential and then loosely by DFT, which in a few left the potential's cell as it was.", "The energies of the metals with a U, and of O₂, F₂ and Cl₂, each have a shift that is fitted to measured formation enthalpies.", "A label such as Mn1 counts that element's sites, in the structure's order.", "The formation energy is relative to Mn's fitted energy, Ti's fitted energy, rhombohedral Sb and O₂'s fitted energy.", "Our list of phases has no other structure of this formula, so none was compared.", "In our tests on oxides, the gap in r²SCAN with a U missed measured ones by 0.5 eV on average, and was about as often too wide as too narrow.", "r²SCAN+U can choose the wrong magnetic order, or give one to a crystal that really has none."], "caution": "Some of these results are doubtful; see the notes after them.", "structure": {"cell": {"a": 5.854, "b": 5.935, "c": 9.24, "alpha": 90.74, "beta": 90.37, "gamma": 119.03}, "sites": [["Mn", "1a", 0, 0, 0], ["Mn", "1a", 0.1642, 0.3296, 0.4961], ["Mn", "1a", 0.5014, 0.5122, 0.0025], ["Ti", "1a", 0.1729, 0.8293, 0.5043], ["Ti", "1a", 0.5116, 0.0179, 0.0018], ["Ti", "1a", 0.6717, 0.3353, 0.5036], ["Sb", "1a", 0.0106, 0.5103, 0.7814], ["Sb", "1a", 0.6627, 0.8143, 0.2781], ["O", "1a", 0.1716, 0.8349, 0.896], ["O", "1a", 0.1829, 0.3567, 0.889], ["O", "1a", 0.2949, 0.6711, 0.6369], ["O", "1a", 0.332, 0.1684, 0.5928], ["O", "1a", 0.3363, 0.1805, 0.0938], ["O", "1a", 0.3727, 0.6849, 0.1254], ["O", "1a", 0.504, 0.4984, 0.3932], ["O", "1a", 0.5067, 0.9856, 0.3958], ["O", "1a", 0.6667, 0.8259, 0.9016], ["O", "1a", 0.6794, 0.3415, 0.8955], ["O", "1a", 0.7853, 0.6513, 0.1316], ["O", "1a", 0.8036, 0.1093, 0.1344], ["O", "1a", 0.85, 0.6416, 0.6311], ["O", "1a", 0.8591, 0.2198, 0.6332], ["O", "1a", 0.9851, 0.9649, 0.3896], ["O", "1a", 0.9992, 0.4918, 0.398]], "relaxed_in": "r²SCAN+U (U = 1.7 eV on Mn and 1.4 eV on Ti)", "before_relaxation": {"source": "a calculated one from the Alexandria database", "space_group": "P1", "cell": {"a": 5.932, "b": 6.012, "c": 9.374, "alpha": 90.39, "beta": 90.7, "gamma": 119.17}, "sites": [["Mn", "1a", 0, 0, 0], ["Mn", "1a", 0.1643, 0.3304, 0.4963], ["Mn", "1a", 0.5014, 0.5141, 0.0026], ["Ti", "1a", 0.1785, 0.8321, 0.5024], ["Ti", "1a", 0.5139, 0.0223, 0.0014], ["Ti", "1a", 0.6747, 0.3407, 0.5043], ["Sb", "1a", 0.0123, 0.5122, 0.7807], ["Sb", "1a", 0.664, 0.817, 0.278], ["O", "1a", 0.1748, 0.8357, 0.8964], ["O", "1a", 0.1818, 0.3542, 0.8886], ["O", "1a", 0.2956, 0.6737, 0.6361], ["O", "1a", 0.3345, 0.1675, 0.5914], ["O", "1a", 0.338, 0.179, 0.0937], ["O", "1a", 0.3727, 0.686, 0.126], ["O", "1a", 0.5062, 0.4998, 0.3938], ["O", "1a", 0.5083, 0.9868, 0.3964], ["O", "1a", 0.6658, 0.8292, 0.9014], ["O", "1a", 0.6815, 0.3414, 0.8959], ["O", "1a", 0.7895, 0.6572, 0.1321], ["O", "1a", 0.803, 0.1122, 0.1343], ["O", "1a", 0.8503, 0.642, 0.6308], ["O", "1a", 0.8599, 0.2215, 0.6331], ["O", "1a", 0.9873, 0.9659, 0.3903], ["O", "1a", 0.9981, 0.4942, 0.3978]]}}, "values": {"formation_energy_eV_per_atom": -2.271, "energy_above_hull_meV_per_atom": 111, "band_gap_eV": 1.02, "gap_is_direct": false, "least_direct_gap_eV": 1.1, "density_g_per_cm3": 4.78, "volume_Å3_per_atom": 11.69, "magnetic_order": "ferromagnetic", "kind_of_order_is_decided_in_this_method": true, "net_moment_μB_per_formula_unit": 11.0, "formation_energy_with_spin_orbit_eV_per_atom": -2.268, "band_gap_with_spin_orbit_eV": 1.02, "dimensions_of_bonding": 3, "is_polar": true, "nearest_neighbours_Å": {"Mn–O": 1.87, "Ti–O": 1.89, "Sb–O": 1.93}, "neighbours": {"Mn1 and Mn2": "6 O at 1.90 to 2.21 Å [MnO₆ octahedron, uneven bonds, angles 77 to 104°]", "Mn3": "6 O at 1.87 to 2.03 Å [MnO₆ octahedron, angles 80 to 98°]", "Ti1, Ti2 and Ti3": "6 O at 1.89 to 2.09 Å [TiO₆ octahedron, angles 78 to 102°]", "Sb1 and Sb2": "6 O at 1.93 to 2.04 Å [SbO₆ octahedron, angles 77 to 96°]", "O1, O3, O7, O10, O12, O14 and O15": "1 Mn at 1.96 to 2.19 Å, 1 Sb at 1.93 to 2.04 Å and 1 Ti at 1.89 to 1.99 Å", "O2": "2 Mn at 1.93 and 2.13 Å and 1 Sb at 1.93 Å", "O4 and O16": "1 Mn at 1.90 Å and 2 Ti at 1.93 to 1.99 Å", "O5 and O9": "1 Ti at 1.91 to 1.99 Å and 2 Mn at 1.89 to 1.93 Å", "O6": "1 Mn at 1.91 Å, 1 Sb at 2.03 Å and 1 Ti at 2.09 Å", "O8 and O13": "1 Sb at 1.98 to 2.03 Å and 2 Ti at 1.97 to 2.05 Å", "O11": "2 Mn at 1.87 and 2.21 Å and 1 Sb at 1.98 Å"}, "shortest_distances_of_other_pairs_Å": {"Mn–Ti": 2.9, "Mn–Mn": 2.95, "Mn–Sb": 2.97, "Ti–Ti": 2.98, "Ti–Sb": 3.07}, "lowest_mixture_of_other_formulas": [{"formula": "MnSbO4", "space_group": "Cmmm", "share_of_atoms": 0.5, "formation_energy_eV_per_atom": -1.83, "structure_is_by_analogy": true}, {"formula": "TiO2", "space_group": "I4_1/amd", "share_of_atoms": 0.375, "formation_energy_eV_per_atom": -3.301, "structure_is_from": "the Materials Project"}, {"formula": "MnO2", "space_group": "P4_2/mnm", "share_of_atoms": 0.125, "formation_energy_eV_per_atom": -1.836, "structure_is_from": "the Materials Project"}], "energy_above_that_mixture_meV_per_atom": 111}, "notes_on_the_results": {"notes": ["Through their 6 O, Mn1 and Mn3 each share edges with 2 Mn, 2 Ti and 1 Sb, and corners with 2 Sb. Through its 6 O, Mn2 shares edges with 4 Ti and 1 Sb, and corners with 2 Sb. Through their 6 O, Ti1 and Ti3 each share edges with 2 Mn, 2 Ti and 1 Sb, and corners with 2 Sb. Through its 6 O, Ti2 shares edges with 4 Mn and 1 Sb, and corners with 2 Sb. Through its 6 O, Sb1 shares edges with 1 Mn and 2 Ti, and corners with 4 Mn and 2 Ti. Through its 6 O, Sb2 shares edges with 2 Mn and 1 Ti, and corners with 2 Mn and 4 Ti.", "The TiO₂ in the mixture lies 8 meV per atom below its usual form, which is in space group P4_2/mnm (COD 9001681).", "Occupations of the d shells' natural orbitals, out of 1 for each spin, with U = 1.7 eV on Mn and 1.4 eV on Ti: Mn1, majority 1.00, 0.99 × 2, 0.98, 0.47 and minority 0.25, 0.15, 0.08, 0.06, 0.05; Mn2, majority 1.00, 0.99 × 2, 0.98, 0.46 and minority 0.25, 0.15, 0.08, 0.07, 0.06; Mn3, majority 0.99 × 3, 0.51, 0.50 and minority 0.32, 0.30, 0.13, 0.11, 0.10; Ti1, 0.30, 0.29, 0.19, 0.16, 0.14 in both spins. Other sites are left out.", "The electrons with a U may settle in several states, and this is the lowest that a search found in this cell.", "The band gap is indirect, from a point near k = (−0.41, 0.23, 0.38) to the zone-boundary point k = (0.5, 0, −0.5). Both edges of the gap belong to the majority spin. The least direct gap within one spin lies at the zone-boundary point k = (0.5, −0.5, 0). Here k is in the reciprocal axes of the conventional cell."]}, "run_times": {"relaxation_and_ground_state": ["The learned potential PET-OMat, first guess at the structure, which DFT may not use (24 atoms): 15 s on 4 vCPUs (AMD EPYC).", "r²SCAN+U single point, 42 runs (spin-polarised): from 12 s (24 atoms, 24 k-points, light settings) to 2.0 min (48 atoms, 84 k-points) on 16 vCPUs (AMD EPYC), summing to 23 min.", "r²SCAN+U search for the lowest filling of the orbitals, 2 runs (24 atoms, 12 k-points, spin-polarised, light settings): 33 to 50 s each on 4 vCPUs (AMD EPYC).", "r²SCAN+U relaxation (24 atoms, 40 k-points, spin-polarised, 8 steps): 48 s on 16 vCPUs (AMD EPYC).", "r²SCAN+U single point with band energies, 4 runs (24 atoms, spin-polarised): from 21 s (32 k-points, bands at 15 k-points) to 93 s (168 k-points, bands at 146 k-points) on 16 vCPUs (AMD EPYC), summing to 4.3 min.", "r²SCAN+U+SOC single point with band energies (24 atoms, 32 k-points, bands at 15 k-points): 57 s on 16 vCPUs (AMD EPYC).", "Together these used 7.9 vCPU-hours."]}}